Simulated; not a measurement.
{"formula": "SrLaCu2", "space_group": "R3m", "property": "one free layer's structure and bands, and the energy to peel it off the crystal", "method": {"name": "r²SCAN+rVV10", "program": "dft", "known_error": "In our tests its exfoliation energies lay within the wide scatter of measurements for three crystals and 35% under the one measurement for a fourth, and of gapless layers only graphene has been compared, whose work function it put 0.3 eV too low."}, "notes": ["The layer is polar, so its work functions are for its lower face and then its upper one, by the heights in its structure.", "The layer's values leave out spin–orbit coupling.", "The layer was relaxed with about 14 Å of vacuum between its images, keeping its symmetry, and wasn't tested for distortions or unstable vibrations. Its cell is converged to about 0.3% by its stress, with any steps made between relaxations in fixed cells.", "The space group and the ground state are the bulk crystal's, as are the sizes of the errors in the later notes, though their warnings about the method hold for the layer too."], "caution": "Some of these results are doubtful; see the notes after them.", "values": {"exfoliation_energy_meV_per_Å2": 54.2, "exfoliation_energy_meV_per_atom": 212, "layer_band_gap_eV": 0.0, "layer_states_at_fermi_level_per_eV_per_atom": 0.79, "layer_work_function_eV": [3.0, 3.03], "layer_step_in_vacuum_level_eV": 0.03, "layer_magnetic_order": "none", "layer_thickness_between_outermost_nuclei_Å": 3.77, "layer_strain_when_freed_percent": 0.0, "layer_spacing_in_the_crystal_Å": 7.43, "shortest_contact_between_layers_Å": 4.32}, "structure": {"free_layer": {"layer_group_in_its_standard_setting": "p6mm", "cell": {"a": 4.248, "b": 4.248, "gamma": 120.0}, "columns": ["element", "x", "y", "height_Å"], "atoms": [["Sr", 0.0, 0.0, 1.883], ["La", 0.0, 0.0, -1.883], ["Cu", 0.3333, 0.6667, -0.128], ["Cu", 0.6667, 0.3333, -0.128]], "relaxed_in": "r²SCAN+rVV10"}, "bulk_crystal": {"cell": {"a": 4.248, "c": 22.29}, "sites": [["Sr", "3a", 0, 0, 0], ["La", "3a", 0, 0, 0.174], ["Cu", "3a", 0, 0, 0.4267], ["Cu", "3a", 0, 0, 0.7607]], "relaxed_in": "r²SCAN+rVV10", "starting_structure": "a calculated one from the Alexandria database"}}, "ground_state": {"method": "r²SCAN+rVV10", "program": "dft", "energy_above_hull_meV_per_atom": 86, "magnetic_order": "antiferromagnetic", "kind_of_order_is_decided_in_this_method": false}, "notes_on_the_results": {"notes": ["Those differ slightly, which adds to the error of any difference between the runs, and can by itself fail a check.", "The crystal's moments died in the free layer, and its values are without them. A run can lose moments even where they would lower its energy, so the layer may still be magnetic.", "The shortest contact between the crystal's layers is Sr–La, which may be partly a chemical bond, unlike those in the van der Waals crystals of our tests.", "The remaining notes are on the crystal's structure and ground state.", "The magnetic order is undecided, since the lowest states are too close to rank with confidence. Only some starts reach its moments, and DFT often gives such a metal moments that the real one lacks, so this one's may not be real."]}, "run_times": {"this_property": ["r²SCAN+rVV10 single point, 2 runs (8 atoms, 845 k-points, spin-polarised): 2.4 to 5.6 min each on 16 vCPUs (Intel Xeon).", "r²SCAN+rVV10 single point, 3 runs (4 atoms, 169 k-points, cell with vacuum): from 19 s to 2.3 min (spin-polarised) on 4 vCPUs (Intel Xeon), summing to 4.7 min.", "r²SCAN+rVV10 relaxation in a fixed cell (4 atoms, 169 k-points, spin-polarised, cell with vacuum, 4 steps): 59 s on 16 vCPUs (Intel Xeon).", "r²SCAN+rVV10 single point with band energies (4 atoms, 169 k-points, bands at 96 k-points, cell with vacuum): 48 s on 4 vCPUs (Intel Xeon).", "Together these used 2.8 vCPU-hours."]}}